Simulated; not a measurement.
{"formula": "ZnPtCl6", "space_group": "C2", "property": "electric field gradients and quadrupole couplings", "method": {"name": "r²SCAN+rVV10", "program": "dft", "known_error": "In our tests on 74 crystals, 83 quadrupole couplings of various elements lay typically 10% from the measured ones, and within 25% four times in five, though small ones can be far off."}, "notes": ["The gradients are for atoms at rest. Vzz is the tensor's principal value of largest size. A coupling is the size of eQVzz/h, for the isotope's tabulated quadrupole moment Q (Stone, IAEA, INDC(NDS)-0833, 2021). A site's number counts its element's sites in the structure's order.", "Spin–orbit coupling is left out, which can move the gradients at and beside Pt. In our tests it moved some heavy elements' by next to nothing, and Bi's in Bi₂Se₃ by over half.", "The remaining notes are on the crystal's structure and ground state.", "In our tests on compounds of Rh, Ir, Pd, Pt or Au with oxygen or a halogen, the gap in r²SCAN+rVV10 was typically 30 to 50% narrower than HSE06's, which may itself be too wide."], "values": {"sites": {"Zn": {"Vzz_1e21_V_per_m2": 1.09, "asymmetry": 0.35, "isotope": "67Zn", "quadrupole_coupling_size_MHz": 3.2, "highest_NQR_line_MHz": 0.94}, "Pt": {"Vzz_1e21_V_per_m2": null}, "Cl1": {"Vzz_1e21_V_per_m2": 24.9, "asymmetry": 0.56, "Vzz_axis": "towards a neighbouring Pt", "isotope": "35Cl", "quadrupole_coupling_size_MHz": 49.3, "highest_NQR_line_MHz": 25.9}, "Cl2": {"Vzz_1e21_V_per_m2": 25.1, "asymmetry": 0.57, "Vzz_axis": "towards a neighbouring Pt", "isotope": "35Cl", "quadrupole_coupling_size_MHz": 49.7, "highest_NQR_line_MHz": 26.1}, "Cl3": {"Vzz_1e21_V_per_m2": 25.1, "asymmetry": 0.54, "Vzz_axis": "towards a neighbouring Pt", "isotope": "35Cl", "quadrupole_coupling_size_MHz": 49.7, "highest_NQR_line_MHz": 26.0}}}, "structure": {"cell": {"a": 6.09, "b": 10.492, "c": 6.062, "beta": 108.92}, "sites": [["Zn", "2a", 0, 0, 0], ["Pt", "2a", 0, 0.3338, 0], ["Cl", "4c", 0.2228, 0.1744, 0.2363], ["Cl", "4c", 0.2392, 0.3385, 0.7685], ["Cl", "4c", 0.2385, 0.4885, 0.2349]], "relaxed_in": "r²SCAN+rVV10", "starting_structure": "a guess, made by putting other elements into another crystal's structure, and relaxing or resizing it with learned potentials"}, "ground_state": {"method": "r²SCAN+rVV10", "program": "dft", "energy_above_hull_meV_per_atom": 0, "magnetic_order": "none"}, "notes_on_the_results": {"notes": ["In 10²¹ V/m², Vzz comes out as −1.04 (asymmetry 0.65) at Pt. That isn't given as a value, since it's what is left of large parts that cancel, on which our codes have disagreed.", "By Löwdin's projections, Cl1's p orbital along the axis of Vzz holds 1.52 electrons, and the two across it 1.93 each on average; Cl2's p orbital along the axis of Vzz holds 1.52 electrons, and the two across it 1.93 each on average; Cl3's p orbital along the axis of Vzz holds 1.52 electrons, and the two across it 1.93 each on average. These counts move charge from anions to cations, so they compare only between sites with like neighbours, and to about 0.03 electron. In our tests such counts followed large changes of a gradient, but not always those of about 10%."]}, "run_times": {"this_property": ["r²SCAN+rVV10 single point with electric field gradients (8 atoms, 6×6×6 k-mesh): 14 s on 4 vCPUs (AMD EPYC).", "r²SCAN+rVV10 single point (8 atoms, 6×6×6 k-mesh): 19 s on 4 vCPUs (AMD EPYC).", "Together these used 2.2 vCPU-minutes."]}}